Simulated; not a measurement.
{"formula": "MnAl2", "space_group": "Fd-3m", "property": "magnetic ground state among collinear orders", "method": {"name": "r²SCAN", "program": "dft", "known_error": "On metals of V to Ni other than oxides and halides in our tests, it told rightly whether a magnet has a net moment or is an antiferromagnet in 82 of 96, made strong magnets' net moments 14% too large on average, and gave moments to 13 of 22 that have no magnetic order. Its competing phases and elements may have used any of our builds. Put on one zero, their energies agreed within 0.13 meV per atom in nine of ten, but about one magnetic run in fifty ended in another state."}, "notes": ["The moments are spins alone, and a site's is that within a sphere whose radius is about 0.4 of its atom's shortest bond.", "A label such as Al1 counts that element's sites, in the structure's order.", "Plain r²SCAN's moments in the antiferromagnetic metals that we tested were about right where the measured ones are large, but 1 to 2 μB too high where those are about 2 μB or less. Plain r²SCAN also gives moments, small or large, to many metals that have no magnetic order."], "caution": "Some of these results are doubtful; see the notes after them.", "structure": {"origin_choice": 2, "cell": {"a": 11.228}, "sites": [["Mn", "32e", 0.2148, 0.2148, 0.2148], ["Al", "16c", 0, 0, 0], ["Al", "48f", 0.4285, 0.125, 0.125]], "relaxed_in": "r²SCAN", "starting_structure": "a calculated one from the Alexandria database"}, "values": {"magnetic_order": "antiferromagnetic", "kind_of_order_is_decided_in_this_method": true, "net_moment_μB_per_formula_unit": 0.0, "site_moments_μB": {"Mn": [2.87, -2.87, 2.7, -2.7], "Al1": [0.07, -0.07, 0.0], "Al2": [0.05, -0.05, 0.01, -0.01]}, "list_of_orders": [{"order": "parallel spins", "energy_meV_per_magnetic_atom": 0}, {"order": "the ground state's order (spins opposed in none of the Mn–Mn pairs at 2.88 Å and half at 4.02 Å)", "energy_meV_per_magnetic_atom": 27}, {"order": "spins opposed in none of the Mn–Mn pairs at 2.88 Å and 1/4 at 4.02 Å", "energy_meV_per_magnetic_atom": 34}, {"order": "spins opposed in none of the Mn–Mn pairs at 2.88 Å and all at 4.02 Å", "energy_meV_per_magnetic_atom": 71}]}, "ground_state": {"method": "r²SCAN", "program": "dft", "energy_above_hull_meV_per_atom": 73}, "notes_on_the_results": {"notes": ["By their coarse meshes of k-points, the list's energies can be several meV off.", "Another structure of this formula, one from Alexandria in space group I4/mmm, lies 25 meV per atom below the crystal.", "Spins are parallel out to 2.85 Å, and opposed in half of the Mn–Mn pairs at 4.05 Å and in half at 4.95 Å. The spins form (110) layers 1.1 to 1.4 Å apart, three up and three down.", "This is the lowest state found from 17 collinear starts. The list's distances and energies, per Mn, are from rougher runs with fewer k-points, on the structure relaxed from parallel spins. With the two compared states relaxed and with the full k-points, this state lies 4.9 meV per Mn below parallel spins. The list leaves out further states, from +90 up.", "In its magnetic order, a distortion strains the crystal by up to 1.8% and shifts atoms by up to 0.07 Å, which is averaged out in the structure that is given."]}}